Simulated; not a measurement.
{"formula": "SrMoSbO6", "space_group": "P-31c", "property": "electric field gradients and quadrupole couplings", "method": {"name": "r²SCAN+U (U = 2.7 eV on Mo)", "program": "dft", "known_error": "In our tests on 74 crystals, none a known magnet or with a U, 83 quadrupole couplings lay typically 10% from the measured ones, but small ones can be far off, and in four salts with nearly degenerate d orbitals Fe's Mössbauer splittings were mostly 1.6 to 3 times too large."}, "notes": ["The gradients are for atoms at rest. Vzz is the tensor's principal value of largest size. A coupling is the size of eQVzz/h, for the isotope's tabulated quadrupole moment Q (Stone, IAEA, INDC(NDS)-0833, 2021).", "Spin–orbit coupling is left out, which can move the gradients at and beside Sb. In our tests it moved some heavy elements' by next to nothing, and Bi's in Bi₂Se₃ by over half.", "The gradients are those of the magnetic state, whose order, uneven filling of the orbitals or slight distortion can give a site a gradient or an asymmetry that the structure's symmetry forbids. Where it makes a site's atoms differ, the largest is given. An NQR line leaves out the hyperfine field of that order, which would split it.", "The remaining notes are on the crystal's structure and ground state.", "The gap in r²SCAN+U may be too narrow, but a U on Mo or W can also open a gap in a crystal that is really a metal.", "r²SCAN+U can choose the wrong magnetic order, or give one to a crystal that really has none.", "A U can give moments to a compound with one d electron that really has none, as it does the metal SrVO₃, and VO₂, whose ions really pair."], "caution": "The crystal's structure or ground state is in some doubt; see the notes after the results.", "values": {"sites": {"Sr": {"Vzz_1e21_V_per_m2": -0.58, "asymmetry": 0.03, "isotope": "87Sr", "quadrupole_coupling_size_MHz": 4.24, "highest_NQR_line_MHz": 0.707}, "Mo": {"Vzz_1e21_V_per_m2": -15.5, "asymmetry": 0.06, "isotope": "95Mo", "quadrupole_coupling_size_MHz": 8.26, "highest_NQR_line_MHz": 2.47}, "Sb": {"Vzz_1e21_V_per_m2": 2.7, "asymmetry": 0.05, "Vzz_axis": "along c", "isotope": "121Sb", "quadrupole_coupling_size_MHz": 35.5, "highest_NQR_line_MHz": 10.6}, "O": {"Vzz_1e21_V_per_m2": 5.37, "asymmetry": 0.69, "isotope": "17O", "quadrupole_coupling_size_MHz": 3.32, "highest_NQR_line_MHz": 0.926}}}, "structure": {"cell": {"a": 5.324, "c": 10.585}, "sites": [["Sr", "2b", 0, 0, 0], ["Mo", "2c", "1/3", "2/3", 0.25], ["Sb", "2d", "2/3", "1/3", 0.25], ["O", "12i", 0.0013, 0.3878, 0.1464]], "relaxed_in": "r²SCAN+U (U = 2.7 eV on Mo)", "starting_structure": "a calculated one from the Alexandria database"}, "ground_state": {"method": "r²SCAN+U", "program": "dft", "energy_above_hull_meV_per_atom": 89, "magnetic_order": "antiferromagnetic"}, "notes_on_the_results": {"notes": ["By Löwdin's projections, Sb's p orbital along the axis of Vzz holds 0.56 electrons, and the two across it 0.58 each on average. These counts move charge from anions to cations, so they compare only between sites with like neighbours, and to about 0.03 electron. In our tests an imbalance of under 0.2 electron followed the gradient poorly.", "The remaining notes are on the crystal's structure and ground state.", "The electrons with a U may settle in several states, and this is the lowest that a search found in this cell."]}, "run_times": {"this_property": ["r²SCAN+U single point with electric field gradients (36 atoms, 96 k-points, spin-polarised): 53 s on 16 vCPUs (AMD EPYC).", "r²SCAN+U single point (36 atoms, 96 k-points, spin-polarised): 72 s on 16 vCPUs (AMD EPYC).", "Together these used 33 vCPU-minutes."]}}